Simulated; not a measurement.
{"formula": "Zr2ON2", "space_group": "P1", "property": "orbital make-up of the electronic states", "method": {"name": "r²SCAN, with Löwdin's projections of the states", "program": "our DFT code", "known_error": "In our tests on 61 crystals, our DFT code and VASP agreed within 0.05 eV on a centre and 1 point on a share nine times in ten, but another choice of orbitals often changes a share by 10 to 60% of itself, and typically moves a centre by 0.1 eV, or by 0.3 for an early metal's d and 0.7 for a metal's p."}, "notes": ["Our DFT code projects the states on free atoms' orbitals, made orthogonal by Löwdin's method, and our own script averages over energy, so counts and shares are approximate.", "A shell's centre is the mean energy of the middle 80% of its filled states, over all its element's atoms, and its marks are the means around their 10% and 90% points. Its count includes its share of the bonds, so a formally empty shell has one too.", "What a shell has below the lowest energy that is counted, as in the 2s bands of N, O and F, is left out, so its count can be short.", "Energies are from the valence-band top, and states are counted down to −12 eV. A shell may have gaps between its marks, so its centre is a mean and needn't be a level. Weight in a distant band can pull a mark far out, and the centre too.", "The shares of the highest filled and the lowest empty state are means over any states that are degenerate with them. Those within 0.3 eV can differ, since a flatter band nearby can outweigh that state.", "The rest of the states lies in shells that aren't named, such as most elements' outer s, or in no orbital, as between the atoms. Most metals' empty p shells aren't projected on, so their neighbours' counts and shares take in part of that weight.", "The remaining notes are on the crystal's structure and ground state.", "The gap in r²SCAN is typically 20 to 30% too narrow, by our tests."], "values": {"filled_shells": {"Zr 4d": {"electrons_per_atom": 1.9, "centre_eV": -3.11, "lower_mark_eV": -4.8, "upper_mark_eV": -1.1}, "O 2p": {"electrons_per_atom": 4.9, "centre_eV": -3.91, "lower_mark_eV": -5.0, "upper_mark_eV": -1.6}, "N 2p": {"electrons_per_atom": 4.2, "centre_eV": -2.0, "lower_mark_eV": -3.9, "upper_mark_eV": -0.5}}, "shares_within_0.3_eV_of_the_valence_band_top_percent": {"N 2p": 80, "Zr 4d": 9, "O 2p": 6, "the rest": 4}, "shares_within_0.3_eV_of_the_conduction_band_bottom_percent": {"Zr 4d": 90, "N 2p": 5, "O 2p": 2, "the rest": 2}, "shares_of_the_highest_filled_state_percent": {"N 2p": 85, "Zr 4d": 7, "O 2p": 4, "the rest": 4}, "shares_of_the_lowest_empty_state_percent": {"Zr 4d": 92, "N 2p": 4, "O 2p": 2, "the rest": 1}}, "structure": {"cell": {"a": 8.778, "b": 8.787, "c": 8.788, "alpha": 109.43, "beta": 109.45, "gamma": 109.49}, "sites": [["Zr", "1a", 0, 0, 0], ["Zr", "1a", 0.0086, 0.5193, 0.5016], ["Zr", "1a", 0.0429, 0.2254, 0.7486], ["Zr", "1a", 0.2238, 0.695, 0.9692], ["Zr", "1a", 0.2523, 0.9665, 0.7051], ["Zr", "1a", 0.2632, 0.4754, 0.2249], ["Zr", "1a", 0.284, 0.258, 0.4652], ["Zr", "1a", 0.4683, 0.7306, 0.6819], ["Zr", "1a", 0.4986, 0.4368, 0.9308], ["Zr", "1a", 0.5101, 0.9445, 0.4347], ["Zr", "1a", 0.5323, 0.2269, 0.2615], ["Zr", "1a", 0.7156, 0.1856, 0.961], ["Zr", "1a", 0.7397, 0.9658, 0.2121], ["Zr", "1a", 0.7526, 0.4738, 0.7131], ["Zr", "1a", 0.7825, 0.7568, 0.4586], ["Zr", "1a", 0.9572, 0.7129, 0.1729], ["O", "1a", 0.0149, 0.9683, 0.7528], ["O", "1a", 0.0252, 0.0089, 0.2613], ["O", "1a", 0.2171, 0.7118, 0.2285], ["O", "1a", 0.4823, 0.2143, 0.9899], ["O", "1a", 0.5255, 0.519, 0.7291], ["O", "1a", 0.7929, 0.2456, 0.2444], ["O", "1a", 0.9762, 0.2431, 0.9714], ["O", "1a", 0.9763, 0.4265, 0.7045], ["N", "1a", 0.0291, 0.7391, 0.4437], ["N", "1a", 0.203, 0.4574, 0.4399], ["N", "1a", 0.2399, 0.2012, 0.6711], ["N", "1a", 0.2578, 0.7451, 0.7586], ["N", "1a", 0.2823, 0.2322, 0.1981], ["N", "1a", 0.2941, 0.4863, 0.9876], ["N", "1a", 0.4803, 0.9411, 0.173], ["N", "1a", 0.4917, 0.9882, 0.6867], ["N", "1a", 0.5129, 0.2054, 0.4924], ["N", "1a", 0.522, 0.7008, 0.4526], ["N", "1a", 0.7073, 0.7034, 0.1808], ["N", "1a", 0.7226, 0.9286, 0.945], ["N", "1a", 0.7435, 0.5076, 0.4793], ["N", "1a", 0.7639, 0.4377, 0.9543], ["N", "1a", 0.7898, 0.0246, 0.4901], ["N", "1a", 0.9926, 0.7476, 0.9443]], "relaxed_in": "r²SCAN", "starting_structure": "a calculated one from the Materials Project"}, "ground_state": {"method": "r²SCAN", "program": "our DFT code", "energy_above_hull_meV_per_atom": 0, "magnetic_order": "none"}, "run_times": {"this_property": ["Our DFT code, r²SCAN single point with density of states (40 atoms, 4×4×4 k-mesh, 8×8×8 k-mesh for the density of states): 12 min on 16 vCPUs (AMD EPYC)."]}}